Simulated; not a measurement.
{"formula": "Ag2HgGeTe2S2", "space_group": "C2", "property": "band gap under pressure", "method": {"name": "r²SCAN+rVV10, from cells of slightly less and more volume with the shape and atoms relaxed, at 0 K", "program": "dft", "known_error": "In our tests of r²SCAN on nine mostly stiff crystals without moments, the gap's dE/d ln V was on average 1.0 eV from the measured one and its dE/dP 7 meV per GPa, though a soft crystal's error per GPa can be many times that."}, "notes": ["The remaining notes are on the crystal's structure and ground state.", "The ground state's two gaps alone don't show whether spin–orbit coupling has inverted the bands.", "r²SCAN+rVV10 puts Cu's and Ag's filled d levels too high, so such a compound's gap is typically 0.6 to 1.1 eV too narrow, and can close.", "With spin–orbit coupling a gap in r²SCAN+rVV10 is usually too narrow, unless the bands are inverted, so it needn't be nearer the real one than the gap without."], "caution": "Some of these results are doubtful; see the notes after them.", "values": {"gap_slope_with_pressure_meV_per_GPa": 135, "gap_slope_with_log_volume_eV": -5.58, "least_direct_gap_slope_with_log_volume_eV": -5.24, "hydrostatic_bulk_modulus_GPa": 41.2}, "structure": {"cell": {"a": 13.286, "b": 5.929, "c": 5.912, "beta": 114.69}, "sites": [["Ag", "4c", 0.245, 0, 0.3191], ["Hg", "2a", 0, 0.4226, 0], ["Ge", "2b", 0, 0.9197, 0.5], ["Te", "4c", 0.139, 0.1829, 0.8427], ["S", "4c", 0.1063, 0.7268, 0.3582]], "relaxed_in": "r²SCAN+rVV10", "starting_structure": "a calculated one from the Open Quantum Materials Database"}, "ground_state": {"method": "r²SCAN+rVV10", "program": "dft", "energy_above_hull_meV_per_atom": 47, "band_gap_eV": 0.41, "band_gap_with_spin_orbit_eV": 0.3, "magnetic_order": "none"}, "notes_on_the_results": {"notes": ["With 2% less and more volume (steps of 0.02 in ln V), and the shape and atoms relaxed, the pressure changes by +0.83 and −0.82 GPa, which is a bulk modulus of 41.2 GPa. Each 1% of volume changes a by 0.35%, b by 0.33% and c by 0.33%, and the angles too.", "The r²SCAN+rVV10 gap changes by +116 meV when squeezed and by −107 meV when stretched, so dE/d ln V is −5.58 eV and dE/dP is 135.4 meV per GPa.", "The least direct gap changes by +107 meV when squeezed and by −103 meV when stretched, so its dE/d ln V is −5.24 eV and its dE/dP is 127.1 meV per GPa.", "Spin–orbit coupling may invert the bands, and these values, which leave it out, could then be far off."]}, "run_times": {"this_property": ["r²SCAN+rVV10 relaxation in a fixed cell, 9 runs (8 atoms, 200 k-points): from 7 s (1 step) to 33 s (4 steps) on 16 vCPUs, summing to 3.5 min.", "r²SCAN+rVV10 single point with band energies, 3 runs (8 atoms, 120 k-points, bands at 50 k-points): 8 to 10 s each on 16 vCPUs (AMD EPYC), summing to 27 s.", "Together these used 63 vCPU-minutes."]}}